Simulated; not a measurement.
{"formula": "CaCu6Al5", "space_group": "Fddd", "property": "electric field gradients and quadrupole couplings", "method": {"name": "r²SCAN", "program": "dft", "known_error": "In our tests on 74 crystals, 83 quadrupole couplings of various elements lay typically 10% from the measured ones, and within 25% four times in five, though small ones can be far off."}, "notes": ["The gradients are for atoms at rest. Vzz is the tensor's principal value of largest size. A coupling is the size of eQVzz/h, for the isotope's tabulated quadrupole moment Q (Stone, IAEA, INDC(NDS)-0833, 2021). A site's number counts its element's sites in the structure's order."], "caution": "Some of these results are doubtful; see the notes after them.", "values": {"sites": {"Ca": {"Vzz_1e21_V_per_m2": 1.53, "asymmetry": 0.31, "isotope": "43Ca", "quadrupole_coupling_size_MHz": 1.51, "highest_NQR_line_MHz": 0.321}, "Cu1": {"Vzz_1e21_V_per_m2": 4.0, "asymmetry": 0.84, "Vzz_axis": "at 55° to its shortest bond (to Al)", "isotope": "63Cu", "quadrupole_coupling_size_MHz": 21.3, "highest_NQR_line_MHz": 11.8}, "Cu2": {"Vzz_1e21_V_per_m2": 1.68, "asymmetry": 0.35, "Vzz_axis": "at 89° to its shortest bond (to Cu)", "isotope": "63Cu", "quadrupole_coupling_size_MHz": 8.96, "highest_NQR_line_MHz": 4.57}, "Al1": {"Vzz_1e21_V_per_m2": -0.77, "asymmetry": 0.6, "isotope": "27Al", "quadrupole_coupling_size_MHz": 2.72, "highest_NQR_line_MHz": 0.77}, "Al2": {"Vzz_1e21_V_per_m2": -1.47, "asymmetry": 0.55, "isotope": "27Al", "quadrupole_coupling_size_MHz": 5.2, "highest_NQR_line_MHz": 1.48}}}, "structure": {"origin_choice": 2, "cell": {"a": 6.534, "b": 14.135, "c": 14.985}, "sites": [["Ca", "8a", 0.125, 0.125, 0.125], ["Cu", "16d", 0.5, 0.5, 0.5], ["Cu", "32h", 0.0632, 0.0383, 0.3387], ["Al", "8b", 0.125, 0.125, 0.625], ["Al", "32h", 0.0754, 0.33, 0.0387]], "relaxed_in": "r²SCAN", "starting_structure": "a guess, made by putting other elements into another crystal's structure, and relaxing or resizing it with learned potentials"}, "ground_state": {"method": "r²SCAN", "program": "dft", "energy_above_hull_meV_per_atom": 0, "magnetic_order": "none"}, "notes_on_the_results": {"notes": ["By Löwdin's projections, Cu1's d orbitals hold 9.72 electrons, and dxy + dx²−y² − (dxz + dyz)/2 − dz² is +0.02, with z along the axis of Vzz; Cu2's d orbitals hold 9.72 electrons, and dxy + dx²−y² − (dxz + dyz)/2 − dz² is 0.00, with z along the axis of Vzz. These counts move charge from anions to cations, so they compare only between sites with like neighbours, and to about 0.03 electron. A positive imbalance makes Vzz more positive, but uneven p orbitals, which aren't counted, often outweigh it.", "At Ca, Al1 and Al2, a coarser mesh of k-points may change the gradient by up to a quarter, or by 0.04 × 10²¹ V/m² where it is small.", "Where the asymmetry is near 1, Vzz's sign and axis say little."]}, "run_times": {"this_property": ["r²SCAN single point with electric field gradients, 2 runs (24 atoms): 19 s (256 k-points) and 34 s (640 k-points) on 16 vCPUs (AMD EPYC).", "r²SCAN single point (24 atoms, 256 k-points): 32 s on 16 vCPUs (Intel Xeon).", "Together these used 23 vCPU-minutes."]}}